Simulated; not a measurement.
{"subject": "Diffusion of one Mn adatom on Hf(0001)", "series": ["Adatoms on Hf(0001), in which the adatom changes", "Mn adatoms on metals' close-packed faces, in which the substrate's metal changes"], "substrate": "The cell has Hf₆₄ and one adatom, in 12.64 × 12.64 Å at 60°, and is 22.8 Å high. It was cut from the hcp crystal (a = 3.160 Å in PBEsol, and r²SCAN+rVV10's c/a of 1.577), with close-packed rows along x, and its lowest 32 atoms are held. The clean slab was relaxed in each semilocal method, also from one random shake, which found nothing lower by over 0.02 eV. No other reconstruction was tried, whatever the real face does.", "method": {"PBEsol": "Plane-wave PAW in the DFT code, with a cutoff of 420 eV (the middle of a smooth one), 3 × 3 k-points centred on Γ, Gaussian smearing of 0.15 eV extrapolated to zero, and a dipole correction. Spin is collinear, with a free moment. Each site and saddle is converged to 0.03 eV/Å on DFT's own forces, and each saddle's DFT curvature along its path is negative or nearly zero, unless a doubt says otherwise. Forces had an SCF tolerance of 1e-6 eV an atom, which is looser than the default. Each energy had the default, and the program's search for lower electronic states. In a magnetic slab that search keeps the order of the slab's moments.", "r²SCAN+rVV10": "Converged in the same way at its own lattice constant (+0.8%), with a cutoff of 510 eV. PBEsol's points didn't give its barriers, so it had a search of its own, from those paths.", "RPBE": "Converged in the same way at its own lattice constant (+2.3%), with a cutoff of 420 eV. PBEsol's points didn't give its barriers, so it had a search of its own, from those paths.", "search": "The learned potential PET-OMat-S v1.0.0, corrected to this case's 46 PBEsol points, proposed the structures. From 6 unlike places it found 2 sites and traced 1 path between sites, and 3 exchanges with one surface atom, of which DFT followed the lowest if it came within about 0.6 eV of the hops. Every energy here is DFT's, but which sites a saddle joins, and the stability of each point in other directions, rest on that corrected potential. An exchange that DFT didn't follow can still end far below the adatom's lowest site.", "left_out": "The energies have no zero-point or thermal part, and no spin–orbit coupling. The cell is neutral, and the surface has no defects but those named."}, "known_errors": ["Against 87 measured barriers on flat faces, mostly of metals, r²SCAN+rVV10's median error is 26% (0.08 eV), more often too high than too low, which misses our mark of 20%. Between cases that share an adatom or a substrate and differ by over 0.1 eV, it has the right order in 169 of 186 pairs, with a mean error of 47% of the mean difference. The measurements have errors too, and those of different laboratories sometimes differ severalfold. On the 67 that all three have, the median errors are 25% in r²SCAN+rVV10, 26% in PBEsol and 19% in RPBE.", "Against 26 measured adsorption energies of metal atoms, nearly all on metals, r²SCAN+rVV10's median error is 26% (0.53 eV; always guessing the measured median gives 15%), and it binds too strongly in 21. That misses our mark of 10%.", "A harder search from other starts, begun on another potential, was made for 24 random cases of this sort. It changed none of 31 barriers by over 0.03 eV, and 2 more had a value in only one of the searches. Rearranged structures are only met by chance, and it met one over 0.1 eV below the usual search's lowest in 1 of those cases. In one its lowest site was 1.6 eV (20%) higher.", "In 15 random cases on flat metals, two more layers with a finer k-mesh and more vacuum changed barriers by a mean of 0.01 eV (2% of their mean size) and at most 0.03 eV, and adsorption energies by a mean of 0.04 eV (1% or less of their mean size) and at most 0.14 eV. In 1 case the larger cell gave no barrier. In one more the two cells' lowest sites were unlike structures, 2.8 eV apart.", "In 11 random cases on flat metals, a wider cell changed barriers by a mean of 0.01 eV (3% of their mean size) and at most 0.07 eV, and adsorption energies by a mean of 0.04 eV (1% of their mean size) and at most 0.11 eV. In one more the two cells' lowest sites were unlike structures, 1.1 eV apart."], "meanings": "An adsorption energy is from the clean slab and the free atom, and is negative where the atom binds. A barrier for hopping is the highest saddle on the lowest route that was found from the adatom's lowest site to a copy of it, less that site's energy. A structure counts as rearranged, and not as a site, if an atom of the slab has left its place, or if the adatom lies over 2 Å below where it would touch the slab from above (by covalent radii).", "doubts": ["Some of these results are doubtful; see the notes after them."], "energies_eV": {"barrier for hopping, in the easiest direction": {"PBEsol": 0.05, "r²SCAN+rVV10": 0.122, "RPBE": 0.079}, "adsorption energy": {"PBEsol": -3.424, "r²SCAN+rVV10": -3.236, "RPBE": -2.714}, "adsorption energy in the rearranged structure": {"PBEsol": -3.977}}, "agreement_between_methods": ["The barrier for hopping spans 0.072 eV among these 3 methods, or 86% of their mean size.", "The adsorption energy spans 0.710 eV among these 3 methods, or 23% of their mean size.", "They agree on the sign of each energy that more than one of them gives."], "rates_per_second": {"about": "At 25, 100, 250 and 400 °C, for crossing one copy of that saddle from the site that its barrier counts from, by transition-state theory with no tunnelling or recrossing. Every method takes PBEsol's prefactors, which treat the adatom alone, on a held slab, as a quantum harmonic oscillator. The prefactors haven't been checked against measurements, and an error of 0.1 eV in a barrier changes a rate 49-fold at 25 °C and 5.6-fold at 400 °C.", "hopping, in the easiest direction": {"prefactor": "1.7e12, 1.7e12, 1.7e12, 1.7e12 (from vibrations of 2.2, 2.5 and 4.2 THz at the site, and 3.1 and 4.3 THz across the saddle)", "note": "The barrier is under 3 kT from 25 °C in PBEsol, and from 100 °C in RPBE, and from 250 °C in r²SCAN+rVV10. The motion is then no longer by separate hops, and the rate is only a scale.", "PBEsol": "2.4e11, 3.6e11, 5.6e11, 7.2e11", "r²SCAN+rVV10": "1.5e10, 3.8e10, 1.1e11, 2.1e11", "RPBE": "7.9e10, 1.5e11, 2.9e11, 4.4e11", "fastest_over_slowest": "16, 9.4, 4.9, 3.5"}}, "routes_in_PBEsol": {"barrier for hopping, in the easiest direction": "Routes of this height span the whole plane. On the corrected potential one of them has 2 moves, of 1.8 and 1.8 Å, and advances by (1.6, 2.7) Å."}, "sites_and_saddles_in_PBEsol": {"lowest site": {"place": "an fcc hollow (above no atom of the second layer)", "nearest_neighbours_A": "2 Hf at 2.65, 1 Hf at 2.71", "height_over_the_clean_slab's_outermost_atom_A": 1.95, "most_displaced_atom_of_the_slab": "Hf, by 0.09 Å", "adatom's_Hirshfeld_moment_muB": 3.58, "cell's_moment_muB": 0.08, "change_in_the_work_function_eV": -0.19, "atoms_around_the_adatom_A": "Mn 0.00 0.00 0.00; Hf -1.56 0.80 -1.98; Hf 1.57 0.80 -1.98; Hf 0.01 -1.89 -1.94; Hf 0.01 3.49 -1.88; Hf -3.12 -1.91 -1.89; Hf 3.13 -1.91 -1.89"}, "saddle of the hop": {"energy_over_the_lowest_site_eV": 0.05, "place": "a bridge", "nearest_neighbours_A": "2 Hf at 2.62, 1 Hf at 3.10", "height_over_the_clean_slab's_outermost_atom_A": 1.97, "most_displaced_atom_of_the_slab": "Hf, by 0.15 Å", "adatom's_Hirshfeld_moment_muB": 3.78, "cell's_moment_muB": 0.68, "change_in_the_work_function_eV": -0.2, "adatom's_rough_share_of_the_motion_along_the_path": 0.93, "atoms_around_the_adatom_A": "Mn 0.00 0.00 0.00; Hf 0.93 -1.31 -2.06; Hf -0.67 1.46 -2.06; Hf -2.13 -1.23 -1.88; Hf 2.43 1.40 -1.87; Hf -0.67 -0.39 -4.40"}, "other site 1": {"energy_over_the_lowest_site_eV": 0.008, "place": "an hcp hollow (above an atom of the second layer)", "nearest_neighbours_A": "3 Hf at 2.74", "height_over_the_clean_slab's_outermost_atom_A": 2.04, "most_displaced_atom_of_the_slab": "Hf, by 0.08 Å", "adatom's_Hirshfeld_moment_muB": 3.95, "cell's_moment_muB": 1.01, "change_in_the_work_function_eV": -0.21, "atoms_around_the_adatom_A": "Mn 0.00 0.00 0.00; Hf 0.00 1.79 -2.07; Hf 1.55 -0.90 -2.07; Hf -1.55 -0.90 -2.07; Hf 3.16 1.82 -1.98; Hf -3.16 1.82 -1.98; Hf 0.00 -3.65 -1.98"}, "rearranged structure": {"energy_over_the_lowest_site_eV": -0.553, "place": "beneath the surface", "nearest_neighbours_A": "1 Hf at 2.25, 1 Hf at 2.43, 1 Hf at 2.61, 1 Hf at 2.63, 1 Hf at 2.67", "height_over_the_clean_slab's_outermost_atom_A": -0.59, "most_displaced_atom_of_the_slab": "Hf, by 1.51 Å, with its neighbours 1 Mn at 2.25 Å", "adatom's_Hirshfeld_moment_muB": 0.0, "change_in_the_work_function_eV": -0.3, "atoms_around_the_adatom_A": "Mn 0.00 0.00 0.00; Hf -0.87 0.09 2.08; Hf 1.08 1.06 -1.90; Hf -0.63 -1.71 -1.87; Hf 2.54 0.16 0.66; Hf 0.89 -2.43 0.65; Hf -2.05 1.01 -1.75; Hf 0.90 2.74 0.56; Hf -2.16 -2.48 0.55; Hf 2.52 -1.66 -1.70; Hf -2.10 2.78 0.61; Hf -3.61 0.10 0.55"}}, "in_the_other_searches": {"r²SCAN+rVV10": {"lowest site": {"place": "an hcp hollow (above an atom of the second layer)", "nearest_neighbours_A": "3 Hf at 2.84", "size_of_the_adatom's_moment_muB": 4.49}, "saddle of the easiest hop": {"place": "0.4 Å from a bridge", "nearest_neighbours_A": "2 Hf at 2.75, 1 Hf at 3.10", "size_of_the_adatom's_moment_muB": 4.39}}, "RPBE": {"lowest site": {"place": "an hcp hollow (above an atom of the second layer)", "nearest_neighbours_A": "2 Hf at 2.84, 1 Hf at 2.85", "size_of_the_adatom's_moment_muB": 4.16}, "saddle of the easiest hop": {"place": "a bridge", "nearest_neighbours_A": "2 Hf at 2.73", "size_of_the_adatom's_moment_muB": 4.06}}}, "clean_surface": {"work_function_eV": {"PBEsol": 4.44, "r²SCAN+rVV10": 4.34, "RPBE": 4.19}, "top_layer's_d_band_centre_from_the_Fermi_level_eV": {"PBEsol": {"Hf": 1.63}}, "largest_Hirshfeld_moment_of_an_atom_muB": {"PBEsol": 0.0, "r²SCAN+rVV10": 0.88, "RPBE": 0.59}}, "free_atom": {"moment_muB": {"PBEsol": 5.0, "r²SCAN+rVV10": 5.0, "RPBE": 5.0}}, "notes_on_the_results": {"doubts": ["The search met a structure in which the atom has gone beneath the surface, or displaced or reacted with its atoms, and which is 0.55 eV lower in PBEsol. So any barriers are those of a metastable adatom, and the barrier to that structure, which wasn't calculated, may be lower.", "The clean slab is magnetic in r²SCAN+rVV10 (up to 0.88 μB on an atom) and RPBE (up to 0.59 μB on an atom), but not in PBEsol. That magnetism may be an error of the functional, which its values then carry."]}, "run_times": ["r²SCAN+rVV10 relaxation of a bulk metal in the DFT code (2 atoms): 16 s on 8 vCPUs (AMD EPYC).", "r²SCAN+rVV10 relaxation of a clean slab (64 atoms): 4,021 s on 16 vCPUs (AMD EPYC).", "PBEsol relaxation of a bulk metal in the DFT code (2 atoms): 10 s on 8 vCPUs (AMD EPYC).", "PBEsol relaxation of a clean slab, 2 runs (64 atoms): 178 to 655 s each on 16 vCPUs (AMD EPYC).", "search for sites and paths on the learned potential PET-OMat-S v1.0.0 (65 atoms): 198 s on 8 vCPUs (Intel Xeon).", "PBEsol single points that steer the search in the DFT code, 6 runs (65 atoms): 22 to 32 s each on one H100.", "search for sites and paths on the learned potential PET-OMat-S v1.0.0, corrected to the DFT points so far, 11 runs (65 atoms): 60 to 562 s each on 8 vCPUs (AMD EPYC, Intel Xeon).", "PBEsol points that settle a minimum, and its search for lower states, in the DFT code, 3 runs (65 atoms): 63 to 117 s each on one H100.", "PBEsol points that settle a saddle, and its search for lower states, in the DFT code, 2 runs (65 atoms): 67 to 251 s each on one H100.", "PBEsol single point of a clean slab, with the search for lower states, in the DFT code (64 atoms): 679 s on 16 vCPUs (AMD EPYC).", "PBEsol states of a free atom in the DFT code (1 atoms): 10 s on 8 vCPUs (AMD EPYC).", "PBEsol single points for the adatom's vibrations in the DFT code, 2 runs (65 atoms): 45 to 48 s each on one H100.", "r²SCAN+rVV10 single point of a clean slab, with the search for lower states, in the DFT code (64 atoms): 2,522 s on 16 vCPUs (AMD EPYC).", "r²SCAN+rVV10 states of a free atom in the DFT code (1 atoms): 39 s on 8 vCPUs (AMD EPYC).", "r²SCAN+rVV10 points that settle a saddle, and its search for lower states, in the DFT code, 2 runs (65 atoms): 328 to 496 s each on one H100.", "r²SCAN+rVV10 points that settle a minimum, and its search for lower states, in the DFT code, 2 runs (65 atoms): 146 to 209 s each on one H100.", "r²SCAN+rVV10 single points that steer the search in the DFT code (65 atoms): 86 s on one H100.", "RPBE relaxation of a bulk metal in the DFT code (2 atoms): 22 s on 8 vCPUs (AMD EPYC).", "RPBE relaxation of a clean slab, 2 runs (64 atoms): 407 to 859 s each on 16 vCPUs (AMD EPYC).", "RPBE single point of a clean slab, with the search for lower states, in the DFT code (64 atoms): 857 s on 16 vCPUs (AMD EPYC).", "RPBE states of a free atom in the DFT code (1 atoms): 13 s on 8 vCPUs (AMD EPYC).", "RPBE points that settle a saddle, and its search for lower states, in the DFT code, 3 runs (65 atoms): 105 to 406 s each on one H100.", "RPBE points that settle a minimum, and its search for lower states, in the DFT code, 3 runs (65 atoms): 83 to 146 s each on one H100.", "RPBE single points that steer the search in the DFT code (65 atoms): 49 s on one H100."]}